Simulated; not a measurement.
{"formula": "AgIn3Te4", "space_group": "P-4m2", "property": "spin–orbit splittings at the band edges", "method": {"name": "r²SCAN with spin–orbit coupling", "program": "dft", "known_error": "In our tests on 11 semiconductors with no atom heavier than tellurium, r²SCAN's split-off energies were typically 5% under the measured ones (in Carrier and Wei, arXiv:cond-mat/0403409), while its gaps are usually too narrow, and its spin splittings have had only one test against measurement (Sakano et al., arXiv:1205.3005)."}, "notes": ["The bands, and so the gap, were made self-consistent with spin–orbit coupling, with no atom moved.", "Coordinates of k are in the reciprocal axes of the conventional cell.", "The remaining notes are on the crystal's structure and ground state.", "r²SCAN+rVV10 puts Cu's and Ag's filled d levels too high, so such a compound's gap is typically 0.6 to 1.1 eV too narrow, and can close.", "With spin–orbit coupling a gap in r²SCAN+rVV10 is usually too narrow, so it needn't be nearer the real one than the gap without."], "caution": "Some of these results are doubtful; see the notes after them.", "values": {"r²SCAN_gap_without_the_coupling_eV": 0.18, "r²SCAN_gap_with_the_coupling_eV": 0.06, "valence_top_at": "near k = (0.01, 0, 0.5)", "conduction_bottom_at": "X", "valence_spin_splitting_meV": 7, "valence_spin_splitting_coefficient_α_eV_Å": 0.23, "conduction_spin_splitting_meV": 0, "conduction_spin_splitting_coefficient_α_eV_Å": 0.27}, "structure": {"cell": {"a": 4.473, "c": 14.906}, "sites": [["Ag", "1a", 0, 0, 0], ["In", "1d", 0, 0, 0.5], ["In", "2f", 0.5, 0.5, 0.2228], ["Te", "2g", 0, 0.5, 0.1083], ["Te", "2g", 0, 0.5, 0.6628]], "relaxed_in": "r²SCAN+rVV10", "starting_structure": "a calculated one from the Alexandria database"}, "ground_state": {"method": "r²SCAN+rVV10", "program": "dft", "energy_above_hull_meV_per_atom": 134, "magnetic_order": "none"}, "notes_on_the_results": {"notes": ["In so narrow a gap the coupling may have inverted the bands, which this calculation doesn't check.", "r²SCAN's gap with the coupling, 0.06 eV, is well under HSE06's with spin–orbit coupling, 0.34, which can make the spin splittings many times too large.", "Without the coupling, the valence edge at Z has three levels within 315 meV. With it, the second pair of levels there lies 298 meV lower than the first, and the third 658 meV lower. The closest fit to one threefold level has a split-off energy of 450 meV. That doesn't count as a value, since levels so far apart may be unrelated, and fit by chance.", "Without the coupling, the conduction edge isn't a threefold level that lies clear of the other bands, so it gets no split-off energy.", "Spins at the valence edge: the band's two branches lie 6.6 meV apart. The edge lies 0.015 Å⁻¹ from Z, where time reversal makes them meet, and 1.3 meV higher than the band there. Near Z they part by 2αk, with a linear coefficient α of 0.23 eV Å across [0 0 1] and next to nothing along it. The spins turn the opposite way to k as k goes round the point, in Dresselhaus's pattern. Their component along any one axis makes up at most 50% of their squared length, with each direction of k weighted by its splitting squared. Rashba's pattern makes up 0% of the spins' squared length, with the same weights.", "Spins at the conduction edge: the band's two branches lie within 1 meV of each other. Near X they part by 2αk, with a linear coefficient α of 0.27 eV Å along [0 1 0], 0.21 along [1 0 0], and next to nothing at right angles to both. The spins circle round the point at right angles to k, in Rashba's pattern. Their component along any one axis makes up at most 61% of their squared length, with each direction of k weighted by its splitting squared. The points that are equivalent to it, or nearly, have other axes, and over them all the share is 50%. Rashba's pattern makes up 99% of the spins' squared length, with the same weights."]}, "run_times": {"this_property": ["r²SCAN single point, 2 runs (8 atoms): 11 s (32 k-points) and 13 s (144 k-points) on 4 vCPUs (AMD EPYC).", "r²SCAN single point with band energies, 3 runs (8 atoms, 100 k-points): from 14 s (bands at 9 k-points) to 24 s (bands at 26 k-points) on 4 vCPUs (AMD EPYC), summing to 59 s.", "r²SCAN+SOC single point with band energies (8 atoms, 50 k-points, with a search for the band edges over many further k-points): 36 s on 16 vCPUs (AMD EPYC).", "Together these used 15 vCPU-minutes."]}}